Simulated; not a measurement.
{"formula": "Cu2WSe4", "space_group": "I-42m", "property": "electric field gradients and quadrupole couplings", "method": {"name": "r²SCAN+rVV10", "program": "dft", "known_error": "In our tests on 74 crystals, 83 quadrupole couplings of various elements lay typically 10% from the measured ones, and within 25% four times in five, though small ones can be far off."}, "notes": ["The gradients are for atoms at rest. Vzz is the tensor's principal value of largest size. A coupling is the size of eQVzz/h, for the isotope's tabulated quadrupole moment Q (Stone, IAEA, INDC(NDS)-0833, 2021).", "Spin–orbit coupling is left out, which can move the gradients at and beside W. In our tests it moved some heavy elements' by next to nothing, and Bi's in Bi₂Se₃ by over half.", "We haven't compared a gradient at W with measurement, so the known error doesn't cover it.", "The remaining notes are on the crystal's structure and ground state.", "r²SCAN+rVV10 puts Cu's and Ag's filled d levels too high, so such a compound's gap is typically 0.6 to 1.1 eV too narrow, and can close."], "caution": "Some of these results are doubtful; see the notes after them.", "values": {"sites": {"Cu": {"Vzz_1e21_V_per_m2": 1.61, "asymmetry": 0.87, "Vzz_axis": "along c", "isotope": "63Cu", "quadrupole_coupling_size_MHz": 8.57, "highest_NQR_line_MHz": 4.8}, "W": {"Vzz_1e21_V_per_m2": 4.62, "asymmetry": 0.0}, "Se": {"Vzz_1e21_V_per_m2": -7.59, "asymmetry": 0.87}}}, "structure": {"cell": {"a": 5.517, "c": 10.797}, "sites": [["Cu", "4c", 0, 0.5, 0], ["W", "2a", 0, 0, 0], ["Se", "8i", 0.2433, 0.2433, 0.1305]], "relaxed_in": "r²SCAN+rVV10", "starting_structure": "a calculated one from the Materials Project"}, "ground_state": {"method": "r²SCAN+rVV10", "program": "dft", "energy_above_hull_meV_per_atom": 6, "magnetic_order": "none"}, "notes_on_the_results": {"notes": ["By Löwdin's projections, Cu's d orbitals hold 9.70 electrons, and dxy + dx²−y² − (dxz + dyz)/2 − dz² is −0.01, with z along the axis of Vzz. These counts move charge from anions to cations, so they compare only between sites with like neighbours, and to about 0.03 electron. A positive imbalance makes Vzz more positive, but uneven p orbitals, which aren't counted, often outweigh it.", "Where the asymmetry is near 1, Vzz's sign and axis say little."]}, "run_times": {"this_property": ["r²SCAN+rVV10 single point with electric field gradients (7 atoms, 245 k-points): 20 s on 4 vCPUs (AMD EPYC).", "r²SCAN+rVV10 single point (7 atoms, 245 k-points): 23 s on 4 vCPUs (AMD EPYC).", "Together these used 2.9 vCPU-minutes."]}}